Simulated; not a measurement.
{"formula": "Rb3SiS3", "space_group": "C2/m", "property": "relaxed structure and formation energy", "method": {"name": "r²SCAN+rVV10", "program": "dft"}, "notes": ["A learned potential took the relaxation's first steps, and DFT finished it. No distortion of lower symmetry was looked for, except any that an order of spins or orbitals brings, so the crystal may be unstable against one.", "The hull is built from a list of measured and predicted phases of these elements, in the same method. Most of those were relaxed by a learned potential and then loosely by DFT, which in a few left the potential's cell as it was.", "A label such as Rb1 counts that element's sites, in the structure's order.", "The formation energy is relative to bcc Rb, diamond Si and orthorhombic S₈.", "Our list of phases has no other structure of this formula, so none was compared.", "The gap in r²SCAN+rVV10 is typically 20 to 30% too narrow, by our tests."], "values": {"formation_energy_eV_per_atom": -1.344, "energy_above_hull_meV_per_atom": 0, "cohesive_energy_eV_per_atom": 3.71, "band_gap_eV": 3.15, "gap_is_direct": false, "least_direct_gap_eV": 3.35, "density_g_per_cm3": 3.03, "volume_Å3_per_atom": 29.81, "magnetic_order": "none", "dimensions_of_bonding": 3, "is_polar": false, "nearest_neighbours_Å": {"Si–S": 2.15, "Rb–S": 3.26}, "neighbours": {"Rb1": "6 S (2 at 3.26, 2 at 3.36 and 2 at 3.54 Å)", "Rb2": "6 S (4 at 3.28 and 2 at 3.45 Å)", "Rb3": "6 S at 3.39 to 3.44 Å", "Si": "3 S at 2.15 Å and 1 Si at 2.41 Å [SiS₃, with angles of 109 and 110°]", "S1": "1 Si at 2.15 Å and 6 Rb at 3.36 to 3.45 Å", "S2": "1 Si at 2.15 Å and 6 Rb at 3.26 to 3.54 Å"}, "shortest_distances_of_other_pairs_Å": {"Rb–Si": 3.79, "Rb–Rb": 3.84}, "lowest_mixture_of_other_formulas": [{"formula": "Rb4SiS4", "space_group": "P-43n", "share_of_atoms": 0.964, "formation_energy_eV_per_atom": -1.381, "structure_is_by_analogy": true}, {"formula": "Si", "share_of_atoms": 0.036}], "energy_above_that_mixture_meV_per_atom": -13}, "structure": {"cell": {"a": 8.873, "b": 12.675, "c": 8.246, "beta": 115.83}, "sites": [["Rb", "4e", 0.25, 0.25, 0], ["Rb", "4h", 0, 0.171, 0.5], ["Rb", "4i", 0.2747, 0, 0.314], ["Si", "4i", 0.3873, 0, 0.8503], ["S", "4i", 0.1492, 0, 0.861], ["S", "8j", 0.0933, 0.3616, 0.2894]], "relaxed_in": "r²SCAN+rVV10", "before_relaxation": {"source": "a calculated one, made by putting other elements into a structure from the Materials Project or the Crystallography Open Database and relaxing it with the learned potential PET-OMat", "space_group": "C2/m", "cell": {"a": 9.034, "b": 12.893, "c": 8.497, "beta": 116.47}, "sites": [["Rb", "4e", 0.25, 0.25, 0], ["Rb", "4h", 0, 0.1721, 0.5], ["Rb", "4i", 0.2757, 0, 0.3106], ["Si", "4i", 0.3885, 0, 0.851], ["S", "4i", 0.1521, 0, 0.8585], ["S", "8j", 0.0929, 0.3635, 0.2865]]}}, "notes_on_the_results": {"notes": ["The relaxed crystal is itself among the listed phases, one built by analogy with a form of K₃GeS₃.", "No moments survive from a start with parallel spins.", "The band gap is indirect, from a point near k = (0.25, 1, −0.02) to Γ. The least direct gap lies at a point near k = (0.18, 0, 0.26). Here k is in the reciprocal axes of the conventional cell."], "on_the_method": {"known_error": "On compounds with a large volume per atom in our tests, it missed measured formation enthalpies by 0.06 eV per atom and volumes by 1.7% on average. Its competing phases and elements may have used any of our builds. Put on one zero, their energies agreed within 0.13 meV per atom in nine of ten, but about one magnetic run in fifty ended in another state."}}, "run_times": {"relaxation_and_ground_state": ["r²SCAN+rVV10 single point (14 atoms, 3×3×3 k-mesh, spin-polarised): 16 s on 4 vCPUs (AMD EPYC).", "r²SCAN+rVV10 single point (14 atoms, 84 k-points): 7 s on 16 vCPUs (AMD EPYC).", "r²SCAN+rVV10 relaxation (14 atoms, 3×3×3 k-mesh, 5 steps): 9 s on 16 vCPUs (AMD EPYC).", "r²SCAN+rVV10 single point with band energies, 2 runs (14 atoms, 3×3×3 k-mesh): 6 s (bands at 25 k-points) and 11 s (bands at 75 k-points) on 16 vCPUs (AMD EPYC).", "r²SCAN+rVV10 single point with band energies (14 atoms, 3×3×3 k-mesh, bands at 10 k-points): 10 s on 4 vCPUs (AMD EPYC).", "Together these used 11 vCPU-minutes."]}}